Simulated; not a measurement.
{"formula": "Ba2AgP", "space_group": "R-3m", "property": "phonon spectrum", "method": {"name": "harmonic phonons by finite displacements in r²SCAN+rVV10", "program": "The DFT code for the forces and phonopy 4.13 for the interpolation, with our own scripts for the force constants and sums", "known_error": "In our tests of r²SCAN on insulators without moments, the highest optical frequency at Γ, without any longitudinal shift, was typically 1.3% from the measured one (91 crystals) and the entropy at 298 K 1.2% (62), with nine in ten within about 6 and 4%, but one soft polar mode was 30% too low."}, "notes": ["The force constants are from frozen waves at 8 distinct wavevectors, on a superlattice that is at least 18 Å across.", "The LO–TO splitting is from Born charges and ε∞ found by perturbation theory with r²SCAN.", "The optical frequencies at Γ are without the shift of the longitudinal modes.", "The sums over the modes are given whether or not the crystal survives to each temperature, and leave out anharmonicity and thermal expansion.", "An instability between the calculated wavevectors could be missed, as could a weak one to a uniform strain.", "The Debye temperature is that of a Debye spectrum with the same mean frequency, and can lie far from the usual one, which rests on the sound waves.", "The dispersion's lines are in the reciprocal axes of the conventional cell, and run from Γ up to the wave that doubles the primitive cell. A point with * is interpolated, which is least sure for the lowest branches, and can make a real mode imaginary. At ζ = 0 the longitudinal modes have their shift for that direction.", "Wavevectors q are in the reciprocal axes of the conventional cell."], "caution": "The crystal's structure or ground state is in some doubt; see the notes after the results.", "structure": {"cell": {"a": 4.685, "c": 23.815}, "sites": [["Ba", "6c", 0, 0, 0.2371], ["Ag", "3a", 0, 0, 0], ["P", "3b", 0, 0, 0.5]], "relaxed_in": "r²SCAN+rVV10", "starting_structure": "a calculated one from the Alexandria database"}, "values": {"has_imaginary_modes": false, "highest_frequency_cm-1": 239, "optical_frequencies_at_gamma_cm-1": [59, 59, 71, 77, 77, 116, 176, 176, 199], "highest_longitudinal_frequency_at_gamma_cm-1": 239, "frequencies_at_zone_boundary_cm-1": {"q = (0, 1/2, 1)": [29, 35, 47, 68, 72, 72, 79, 92, 113, 163, 178, 223], "q = (0, 0, 3/2)": [33, 33, 45, 45, 46, 56, 79, 79, 115, 178, 178, 239], "q = (1/2, 0, 1/2)": [38, 40, 58, 59, 66, 76, 83, 91, 106, 164, 178, 229]}, "dispersion_cm-1": {"(ζ, 0, 0)": {"ζ = 0": [0, 0, 0, 59, 60, 71, 77, 77, 116, 176, 199, 231], "ζ = 3/8*": [38, 41, 55, 57, 58, 77, 82, 91, 107, 172, 178, 228], "ζ = 3/4": [18, 28, 45, 62, 64, 74, 75, 94, 107, 177, 193, 216], "ζ = 9/8*": [24, 36, 44, 45, 51, 66, 79, 83, 112, 177, 193, 226], "ζ = 3/2": [29, 35, 47, 68, 72, 72, 79, 92, 113, 163, 178, 223]}, "(ζ, ζ, 0)": {"ζ = 0": [0, 0, 0, 59, 60, 71, 77, 77, 116, 176, 199, 231], "ζ = 1/6*": [28, 43, 50, 53, 67, 70, 82, 88, 106, 175, 189, 226], "ζ = 1/4": [33, 39, 53, 65, 74, 82, 84, 86, 103, 165, 192, 218], "ζ = 1/3*": [38, 41, 54, 60, 80, 80, 87, 91, 98, 160, 207, 207], "ζ = 1/2": [29, 35, 47, 68, 72, 72, 79, 92, 113, 163, 178, 223]}, "(0, 0, ζ)": {"ζ = 0": [0, 0, 0, 59, 59, 72, 77, 77, 116, 176, 176, 239], "ζ = 3/8*": [10, 10, 14, 58, 58, 71, 77, 77, 115, 176, 176, 239], "ζ = 3/4*": [20, 20, 28, 53, 53, 67, 78, 78, 115, 177, 177, 239], "ζ = 9/8*": [28, 28, 39, 48, 48, 61, 79, 79, 115, 178, 178, 239], "ζ = 3/2": [33, 33, 45, 45, 46, 56, 79, 79, 115, 178, 178, 239]}}, "density_of_states": {"bin_width_cm-1": 20, "percent_of_modes": [1, 14, 17, 21, 15, 8, 0, 0, 9, 7, 3, 6]}, "mean_frequency_cm-1": 98, "mean_frequency_by_element_cm-1": {"Ba": 79, "Ag": 51, "P": 183}, "debye_temperature_of_the_mean_frequency_K": 188, "widest_gap_cm-1": 44, "branch_groups": [{"branches": 9, "range_cm-1": [0, 116], "kinetic_energy_percent": {"Ba": 64, "Ag": 33}}, {"branches": 3, "range_cm-1": [160, 239], "kinetic_energy_percent": {"P": 92}}], "zero_point_energy_meV_per_atom": 18.2, "vibrational_free_energy_meV_per_atom": {"50 K": 16, "100 K": 7, "200 K": -26, "298 K": -71, "600 K": -253, "1000 K": -555}, "vibrational_entropy_J_per_K_mol_atoms": {"50 K": 11.2, "100 K": 23.5, "200 K": 39.0, "298 K": 48.6, "600 K": 65.8, "1000 K": 78.5}, "isochoric_heat_capacity_J_per_K_mol_atoms": {"50 K": 14.6, "100 K": 20.6, "200 K": 23.6, "298 K": 24.3, "600 K": 24.8, "1000 K": 24.9}, "isochoric_specific_heat_at_298_K_J_per_g_K": 0.235, "mean_on_site_force_constant_N_per_m": {"Ba": 59, "Ag": 18, "P": 64}, "rms_displacement_along_one_axis_at_298_K_Å": {"Ba": 0.129, "Ag": 0.192, "P": 0.132}, "rms_displacement_along_one_axis_at_0_K_Å": {"Ba": 0.043, "Ag": 0.059, "P": 0.06}, "rms_displacement_by_axis_at_298_K_Å": {"Ba": {"c": 0.133, "perpendicular to c": 0.127}, "Ag": {"c": 0.158, "perpendicular to c": 0.207}, "P": {"c": 0.155, "perpendicular to c": 0.119}}}, "ground_state": {"method": "r²SCAN+rVV10", "program": "dft", "energy_above_hull_meV_per_atom": 129, "magnetic_order": "none"}, "notes_on_the_results": {"notes": ["The zone's boundary is listed only where a wave doubles the cell. The softest mode there has 61% of its kinetic energy on Ag and 35% on Ba. Ag moves furthest.", "The remaining notes are on the crystal's structure and ground state.", "At its size, the gap in r²SCAN+rVV10 is typically 20 to 40% too narrow, by our tests, and can be under half the real one."]}, "run_times": {"this_property": ["r²SCAN+rVV10 single point (4 atoms, 512 k-points): 12 s on 4 vCPUs (Intel Xeon).", "r²SCAN+rVV10 single point, 33 runs: from 10 s (4 atoms, 512 k-points) to 51 s (16 atoms, 128 k-points) on 16 vCPUs, summing to 16 min.", "r²SCAN DFPT permittivity and Born charges with their ground state (4 atoms, 196 k-points, further k-points of its own for the field's response): 43 s on 4 vCPUs (Intel Xeon).", "phonopy, phonon spectrum and thermal properties from given force constants (4 atoms): 2 s on 4 vCPUs (Intel Xeon).", "phonopy, phonon density of states from given force constants (4 atoms): 2 s on 4 vCPUs (Intel Xeon).", "phonopy, phonon dispersion from given force constants (4 atoms): 2 s on 4 vCPUs (Intel Xeon).", "Together these used 4.4 vCPU-hours."]}}